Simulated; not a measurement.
{"material": "amorphous Si₀.₉La₀.₁O₁.₄₂N₀.₃₅ on GaAs", "family": "amorphous insulators on silicon, germanium and other cubic channels", "design": {"channel": "GaAs", "host": "Si", "guest": "La", "share": 0.1, "nitrogen": 0.2}, "what": "one periodic stack of amorphous Si₀.₉La₀.₁O₁.₄₂N₀.₃₅ and GaAs(001), with two interfaces", "formula": "Ga48La5As40N21O84Si48", "method": "A stack is periodic, with two abrupt interfaces on GaAs(001), and has no native oxide, interlayer, hydrogen or fixed charge. Both of the channel's faces end in Ga. The insulator has just enough extra anions to take the electrons of the faces' cut bonds. The insulator was melted and quenched between the faces by the learned potential PET-MAD, with every mass set to 25 u, under restraints that keep the channel whole, its back bonds free of anions, the anions apart and the film unpolarised. Then r²SCAN relaxed it for up to about eight steps at one k-point, with the channel's inner planes held, and lined up the two sides by the potentials at their atoms. The insulator's edges are medians over 6 cells of the glass alone, which PET-MAD quenched and r²SCAN relaxed. They are from PBE0 with 1/ε∞ of exact exchange, in one snapshot of PET-MAD's zero-point and 300 K vibrations. The channel's edges are HSE06's at r²SCAN's lattice, with the valence edge raised as spin–orbit coupling raises r²SCAN's. The code is our DFT code, but for the channel's lattice and spin–orbit shift and the glass's ε∞, which are VASP's.", "check_against_measurements": {"summary": "This method failed its check, against internal photoemission from one group on 12 channels and photoemission from seven groups on silicon. Between channels, a change in the insulator's conduction edge over the channel's valence edge was 0.68 eV off (root mean square), where 0.5 was allowed and predicting no change gives 0.70. A change of insulator was 0.69 eV off for electrons, against 0.64, and 0.87 for holes, against 0.92. Without silica, both were about twice as far off as predicting no change. Against internal photoemission, the conduction edges of insulators other than silica lay 0.5 eV too low on silicon, on average, and 0.5 eV too high on germanium. Barriers for holes were 0.7 eV too high on average, and Al₂O₃'s and HfO₂'s on silicon 0.9 to 2.3 eV too high. Nine of the alloy channels weren't compared, SiGe among them. The channel's gap, which the barrier for electrons subtracts, is unchecked, as are the density, the permittivity and the bonds.", "properties": {}}, "caveats": ["The potential feels no long-range field, and it sets where the ions near the interface end up, and so the interface's dipole. Melting eight pairs again in r²SCAN moved their mean barriers by up to 0.7 eV, and the standard errors leave that out.", "A stack has a gap if r²SCAN gives it over 0.3 eV at its one k-point. The others are averaged in, and the mean is unsound if they are the majority.", "By our own rule, a cell is partly crystallised if its cations' strongest Bragg peak is over half a perfect crystal's. Glassy ones have 0.15 to 0.4 of it, and some lie between.", "The hybrid's gaps of these glasses can miss those of real films by about 2 eV either way. Silica's is 9.9 eV against a measured 8.9 (Afanas'ev and Stesmans, 2000)."], "this_stack": {"electron_barrier_ev": 3.209, "hole_barrier_ev": 2.538, "r2scan_gap_at_one_k_point_ev": 0.925}, "mean_of_all_stacks": {"electron_barrier_ev": 3.13, "hole_barrier_ev": 2.609, "percent_with_a_gap": 80.0}, "partly_crystallised": false, "strongest_bragg_peak_of_the_cations": 0.157, "mean_atom_of_the_channel_faces": {"bonds_to_insulator_anions": 1.875, "bonds_to_insulator_cations": 0.312, "bonds_along_the_face": 0.0, "share_with_under_four_bonds": 0.125}, "largest_force_left_ev_angstrom": 0.075, "quench_ps": 13.8, "structure_from_learned_potential": {"lattice_angstrom": [[11.336, 0.0, 0.0], [0.0, 11.336, 0.0], [0.0, 0.0, 32.781]], "sites_fractional": [["Ga", 0.0264, 0.0013, 0.4414], ["Ga", 0.2194, 0.252, 0.4356], ["Ga", 0.0231, 0.525, 0.4493], ["Ga", 0.2405, 0.7396, 0.4274], ["Ga", 0.5045, 0.0086, 0.421], ["Ga", 0.7601, 0.2305, 0.4229], ["Ga", 0.5364, 0.5261, 0.4237], ["Ga", 0.7416, 0.7464, 0.43], ["As", 0.1164, 0.3915, 0.3931], ["As", 0.365, 0.1385, 0.39], ["As", 0.124, 0.8761, 0.3895], ["As", 0.3761, 0.6199, 0.3877], ["As", 0.6348, 0.3723, 0.3873], ["As", 0.8919, 0.1058, 0.3876], ["As", 0.6246, 0.8697, 0.3844], ["As", 0.887, 0.6262, 0.3949], ["Ga", 0.0025, 0.2523, 0.3478], ["Ga", 0.2505, 0.0034, 0.3466], ["Ga", 0.9992, 0.7501, 0.3468], ["Ga", 0.2458, 0.4944, 0.3458], ["Ga", 0.4977, 0.2504, 0.3457], ["Ga", 0.7539, 0.0009, 0.3445], ["Ga", 0.4981, 0.7477, 0.3433], ["Ga", 0.76, 0.5069, 0.3468], ["As", 0.125, 0.125, 0.3026], ["As", 0.375, 0.375, 0.3026], ["As", 0.125, 0.625, 0.3026], ["As", 0.375, 0.875, 0.3026], ["As", 0.625, 0.125, 0.3026], ["As", 0.875, 0.375, 0.3026], ["As", 0.625, 0.625, 0.3026], ["As", 0.875, 0.875, 0.3026], ["Ga", 0.0, 0.0, 0.2594], ["Ga", 0.25, 0.25, 0.2594], ["Ga", 0.0, 0.5, 0.2594], ["Ga", 0.25, 0.75, 0.2594], ["Ga", 0.5, 0.0, 0.2594], ["Ga", 0.75, 0.25, 0.2594], ["Ga", 0.5, 0.5, 0.2594], ["Ga", 0.75, 0.75, 0.2594], ["As", 0.125, 0.375, 0.2161], ["As", 0.375, 0.125, 0.2161], ["As", 0.125, 0.875, 0.2161], ["As", 0.375, 0.625, 0.2161], ["As", 0.625, 0.375, 0.2161], ["As", 0.875, 0.125, 0.2161], ["As", 0.625, 0.875, 0.2161], ["As", 0.875, 0.625, 0.2161], ["Ga", 0.0, 0.25, 0.1729], ["Ga", 0.25, 0.0, 0.1729], ["Ga", 0.0, 0.75, 0.1729], ["Ga", 0.25, 0.5, 0.1729], ["Ga", 0.5, 0.25, 0.1729], ["Ga", 0.75, 0.0, 0.1729], ["Ga", 0.5, 0.75, 0.1729], ["Ga", 0.75, 0.5, 0.1729], ["As", 0.125, 0.125, 0.1297], ["As", 0.375, 0.375, 0.1297], ["As", 0.125, 0.625, 0.1297], ["As", 0.375, 0.875, 0.1297], ["As", 0.625, 0.125, 0.1297], ["As", 0.875, 0.375, 0.1297], ["As", 0.625, 0.625, 0.1297], ["As", 0.875, 0.875, 0.1297], ["Ga", 0.0055, 0.9962, 0.0843], ["Ga", 0.2513, 0.2429, 0.0841], ["Ga", 0.9956, 0.5045, 0.0861], ["Ga", 0.2458, 0.754, 0.0872], ["Ga", 0.4945, 0.0073, 0.0873], ["Ga", 0.7535, 0.2472, 0.0888], ["Ga", 0.5011, 0.5007, 0.0905], ["Ga", 0.7532, 0.7523, 0.0832], ["As", 0.117, 0.372, 0.0443], ["As", 0.371, 0.1099, 0.0374], ["As", 0.1351, 0.8731, 0.0378], ["As", 0.3836, 0.6293, 0.0499], ["As", 0.6262, 0.377, 0.0502], ["As", 0.8726, 0.1244, 0.0439], ["As", 0.6257, 0.8955, 0.0447], ["As", 0.8863, 0.6299, 0.0369], ["Ga", 0.9759, 0.2632, 0.0005], ["Ga", 0.2823, 0.9482, 0.9858], ["Ga", 0.0498, 0.7267, 0.991], ["Ga", 0.2411, 0.5188, 0.0141], ["Ga", 0.5187, 0.2389, 0.0089], ["Ga", 0.7341, 0.0263, 0.9973], ["Ga", 0.4917, 0.7695, 0.0082], ["Ga", 0.7519, 0.487, 0.0047], ["O", 0.6877, 0.3036, 0.8258], ["N", 0.1675, 0.7922, 0.5401], ["N", 0.9623, 0.4619, 0.4968], ["O", 0.9419, 0.564, 0.5772], ["Si", 0.8021, 0.4907, 0.738], ["Si", 0.0241, 0.5206, 0.8866], ["Si", 0.8391, 0.0453, 0.9112], ["N", 0.3015, 0.5615, 0.5211], ["La", 0.9603, 0.0496, 0.8183], ["O", 0.6421, 0.1181, 0.4349], ["O", 0.6817, 0.7271, 0.5916], ["Si", 0.4563, 0.4273, 0.7544], ["O", 0.0622, 0.2231, 0.8123], ["O", 0.6583, 0.3261, 0.9141], ["O", 0.1662, 0.3413, 0.7295], ["Si", 0.9385, 0.6244, 0.6216], ["N", 0.4544, 0.2918, 0.7296], ["N", 0.4673, 0.5109, 0.711], ["Si", 0.3917, 0.3729, 0.9327], ["N", 0.2303, 0.377, 0.5733], ["O", 0.7754, 0.9702, 0.9472], ["O", 0.9964, 0.2156, 0.5194], ["Si", 0.2252, 0.3002, 0.6147], ["Si", 0.1656, 0.5339, 0.9374], ["O", 0.0391, 0.9463, 0.579], ["Si", 0.9049, 0.7451, 0.9108], ["O", 0.5569, 0.7648, 0.7206], ["Si", 0.4216, 0.6093, 0.5517], ["O", 0.2294, 0.3425, 0.8494], ["O", 0.8673, 0.9067, 0.7088], ["Si", 0.0907, 0.9287, 0.5319], ["O", 0.4995, 0.0199, 0.726], ["O", 0.8027, 0.7107, 0.9439], ["O", 0.0593, 0.1681, 0.9682], ["N", 0.173, 0.6231, 0.978], ["O", 0.5833, 0.7463, 0.9219], ["O", 0.4205, 0.3602, 0.5174], ["O", 0.1579, 0.5683, 0.7254], ["O", 0.5438, 0.4582, 0.792], ["N", 0.4637, 0.4653, 0.9008], ["Si", 0.8765, 0.5023, 0.5386], ["N", 0.7447, 0.0281, 0.505], ["Si", 0.5416, 0.9032, 0.6996], ["O", 0.8348, 0.1828, 0.928], ["Si", 0.2794, 0.0789, 0.5674], ["O", 0.8303, 0.1323, 0.6886], ["O", 0.8387, 0.3648, 0.5472], ["O", 0.1071, 0.2976, 0.6466], ["O", 0.7615, 0.5766, 0.5251], ["O", 0.266, 0.4314, 0.9492], ["O", 0.1772, 0.1379, 0.6998], ["O", 0.4015, 0.7552, 0.8777], ["Si", 0.4846, 0.2473, 0.5377], ["O", 0.1946, 0.7885, 0.6297], ["O", 0.6714, 0.5282, 0.9431], ["La", 0.5951, 0.1517, 0.8535], ["O", 0.3666, 0.2508, 0.9062], ["O", 0.4982, 0.9382, 0.8871], ["O", 0.1117, 0.4584, 0.7952], ["Si", 0.6697, 0.6722, 0.9506], ["O", 0.5419, 0.3744, 0.6483], ["O", 0.1455, 0.9721, 0.8296], ["N", 0.8237, 0.9005, 0.5591], ["O", 0.9541, 0.7652, 0.6162], ["O", 0.823, 0.351, 0.9781], ["O", 0.0299, 0.4753, 0.9347], ["Si", 0.2266, 0.687, 0.5043], ["Si", 0.8035, 0.9958, 0.6777], ["N", 0.0554, 0.765, 0.7041], ["N", 0.7516, 0.7838, 0.4866], ["Si", 0.1265, 0.1794, 0.5014], ["O", 0.3253, 0.4667, 0.7746], ["N", 0.4067, 0.8485, 0.9653], ["N", 0.2125, 0.3039, 0.492], ["N", 0.669, 0.5285, 0.8589], ["Si", 0.6896, 0.6174, 0.6212], ["Si", 0.0963, 0.0888, 0.9299], ["O", 0.8552, 0.8302, 0.8758], ["N", 0.38, 0.7274, 0.5784], ["N", 0.169, 0.5712, 0.8865], ["Si", 0.264, 0.2185, 0.8732], ["O", 0.6944, 0.5718, 0.7213], ["Si", 0.8356, 0.8965, 0.5058], ["Si", 0.5253, 0.1554, 0.745], ["Si", 0.0933, 0.3495, 0.8276], ["O", 0.2706, 0.0507, 0.7669], ["O", 0.2328, 0.9222, 0.6972], ["O", 0.3736, 0.9092, 0.8167], ["O", 0.6799, 0.488, 0.6002], ["O", 0.5402, 0.6515, 0.5242], ["O", 0.8637, 0.9758, 0.6331], ["O", 0.8151, 0.6068, 0.6452], ["La", 0.3444, 0.5541, 0.851], ["O", 0.668, 0.946, 0.6776], ["O", 0.9821, 0.0261, 0.9071], ["O", 0.145, 0.1769, 0.8944], ["Si", 0.6688, 0.6612, 0.5029], ["Si", 0.1866, 0.0267, 0.7288], ["O", 0.7785, 0.0553, 0.8666], ["O", 0.3984, 0.1375, 0.5486], ["O", 0.5825, 0.1989, 0.5063], ["Si", 0.5699, 0.6249, 0.7032], ["Si", 0.9065, 0.3188, 0.5054], ["O", 0.5157, 0.1412, 0.7934], ["O", 0.2006, 0.9995, 0.942], ["O", 0.3096, 0.9459, 0.5851], ["Si", 0.4711, 0.8523, 0.8459], ["O", 0.5145, 0.9867, 0.4765], ["O", 0.6558, 0.1871, 0.7304], ["Si", 0.4414, 0.3715, 0.6827], ["N", 0.9816, 0.9228, 0.4932], ["Si", 0.7956, 0.207, 0.7306], ["O", 0.6529, 0.176, 0.9775], ["Si", 0.1915, 0.4586, 0.7546], ["Si", 0.1894, 0.2752, 0.6866], ["Si", 0.9726, 0.8607, 0.737], ["O", 0.0599, 0.9753, 0.7452], ["O", 0.0133, 0.7779, 0.9395], ["O", 0.8176, 0.2792, 0.4705], ["N", 0.116, 0.1306, 0.4523], ["O", 0.3232, 0.1212, 0.8436], ["Si", 0.6144, 0.4644, 0.901], ["O", 0.4616, 0.5054, 0.5831], ["Si", 0.9204, 0.8921, 0.5985], ["Si", 0.2605, 0.8083, 0.5823], ["O", 0.0367, 0.5786, 0.6546], ["La", 0.533, 0.862, 0.6025], ["O", 0.5838, 0.6395, 0.6543], ["O", 0.5593, 0.293, 0.5764], ["O", 0.6232, 0.673, 0.9966], ["La", 0.7728, 0.7181, 0.8249], ["N", 0.1761, 0.0577, 0.5296], ["O", 0.4611, 0.3441, 0.9732], ["O", 0.9245, 0.5622, 0.7276], ["Si", 0.1625, 0.8221, 0.6746], ["O", 0.6383, 0.6184, 0.4542], ["O", 0.9959, 0.4088, 0.8578], ["N", 0.313, 0.3257, 0.6612], ["O", 0.8586, 0.1489, 0.7688], ["Si", 0.28, 0.4007, 0.5269], ["O", 0.9259, 0.6243, 0.8812], ["O", 0.5859, 0.803, 0.8246], ["Si", 0.5583, 0.4144, 0.6011], ["Si", 0.7339, 0.0172, 0.5558], ["O", 0.4529, 0.8811, 0.6628], ["O", 0.7784, 0.5007, 0.7879], ["Si", 0.7394, 0.2645, 0.9494], ["O", 0.6316, 0.0466, 0.5849], ["O", 0.9205, 0.8138, 0.7792], ["Si", 0.6193, 0.0816, 0.4827], ["Si", 0.6729, 0.4406, 0.8175], ["O", 0.1335, 0.6457, 0.4654], ["O", 0.241, 0.1564, 0.6062], ["Si", 0.2717, 0.0117, 0.8152], ["Si", 0.4638, 0.8262, 0.9188], ["O", 0.3115, 0.7699, 0.4757], ["Si", 0.0376, 0.6113, 0.7029], ["O", 0.8135, 0.3533, 0.7252]]}, "structure_after_r2scan": {"lattice_angstrom": [[11.336, 0.0, 0.0], [0.0, 11.336, 0.0], [0.0, 0.0, 32.781]], "sites_fractional": [["Ga", 0.0236, 0.0014, 0.4413], ["Ga", 0.2178, 0.2511, 0.4355], ["Ga", 0.0211, 0.523, 0.4495], ["Ga", 0.2389, 0.7376, 0.4272], ["Ga", 0.5029, 0.007, 0.4209], ["Ga", 0.7556, 0.2289, 0.4224], ["Ga", 0.5328, 0.5235, 0.4249], ["Ga", 0.7384, 0.7442, 0.4298], ["As", 0.1146, 0.3906, 0.3929], ["As", 0.3634, 0.1372, 0.3903], ["As", 0.123, 0.8751, 0.3896], ["As", 0.3748, 0.6182, 0.3878], ["As", 0.6319, 0.3723, 0.3873], ["As", 0.8897, 0.105, 0.3877], ["As", 0.6229, 0.8686, 0.3845], ["As", 0.8852, 0.6255, 0.395], ["Ga", 0.0017, 0.2513, 0.348], ["Ga", 0.2495, 0.0021, 0.3467], ["Ga", 0.9984, 0.7492, 0.3469], ["Ga", 0.2445, 0.4932, 0.3458], ["Ga", 0.4964, 0.249, 0.3458], ["Ga", 0.7525, 0.9998, 0.3446], ["Ga", 0.497, 0.7462, 0.3436], ["Ga", 0.759, 0.5069, 0.347], ["As", 0.125, 0.125, 0.3026], ["As", 0.375, 0.375, 0.3026], ["As", 0.125, 0.625, 0.3026], ["As", 0.375, 0.875, 0.3026], ["As", 0.625, 0.125, 0.3026], ["As", 0.875, 0.375, 0.3026], ["As", 0.625, 0.625, 0.3026], ["As", 0.875, 0.875, 0.3026], ["Ga", 0.0, 0.0, 0.2594], ["Ga", 0.25, 0.25, 0.2594], ["Ga", 0.0, 0.5, 0.2594], ["Ga", 0.25, 0.75, 0.2594], ["Ga", 0.5, 0.0, 0.2594], ["Ga", 0.75, 0.25, 0.2594], ["Ga", 0.5, 0.5, 0.2594], ["Ga", 0.75, 0.75, 0.2594], ["As", 0.125, 0.375, 0.2161], ["As", 0.375, 0.125, 0.2161], ["As", 0.125, 0.875, 0.2161], ["As", 0.375, 0.625, 0.2161], ["As", 0.625, 0.375, 0.2161], ["As", 0.875, 0.125, 0.2161], ["As", 0.625, 0.875, 0.2161], ["As", 0.875, 0.625, 0.2161], ["Ga", 0.0, 0.25, 0.1729], ["Ga", 0.25, 0.0, 0.1729], ["Ga", 0.0, 0.75, 0.1729], ["Ga", 0.25, 0.5, 0.1729], ["Ga", 0.5, 0.25, 0.1729], ["Ga", 0.75, 0.0, 0.1729], ["Ga", 0.5, 0.75, 0.1729], ["Ga", 0.75, 0.5, 0.1729], ["As", 0.125, 0.125, 0.1297], ["As", 0.375, 0.375, 0.1297], ["As", 0.125, 0.625, 0.1297], ["As", 0.375, 0.875, 0.1297], ["As", 0.625, 0.125, 0.1297], ["As", 0.875, 0.375, 0.1297], ["As", 0.625, 0.625, 0.1297], ["As", 0.875, 0.875, 0.1297], ["Ga", 0.0051, 0.997, 0.0839], ["Ga", 0.251, 0.2423, 0.0839], ["Ga", 0.9964, 0.5033, 0.0857], ["Ga", 0.2452, 0.754, 0.0868], ["Ga", 0.4943, 0.0069, 0.0871], ["Ga", 0.7533, 0.2472, 0.0887], ["Ga", 0.5003, 0.5014, 0.0904], ["Ga", 0.7537, 0.7509, 0.0831], ["As", 0.1169, 0.3704, 0.0434], ["As", 0.3686, 0.1082, 0.0371], ["As", 0.1335, 0.8729, 0.0374], ["As", 0.3835, 0.6299, 0.0492], ["As", 0.6237, 0.376, 0.0502], ["As", 0.8726, 0.1261, 0.0434], ["As", 0.6266, 0.8943, 0.0448], ["As", 0.8857, 0.6294, 0.0367], ["Ga", 0.9737, 0.2653, 0.9987], ["Ga", 0.281, 0.9468, 0.9852], ["Ga", 0.0481, 0.7256, 0.9904], ["Ga", 0.2416, 0.5179, 0.0138], ["Ga", 0.5156, 0.2384, 0.009], ["Ga", 0.7322, 0.0273, 0.9979], ["Ga", 0.4923, 0.7695, 0.0077], ["Ga", 0.7492, 0.4876, 0.0057], ["O", 0.6785, 0.3013, 0.8252], ["N", 0.1615, 0.7903, 0.5395], ["N", 0.9569, 0.4596, 0.4964], ["O", 0.9359, 0.557, 0.5773], ["Si", 0.7946, 0.4829, 0.737], ["Si", 0.0188, 0.5136, 0.8877], ["Si", 0.8354, 0.0448, 0.9125], ["N", 0.2968, 0.5601, 0.5207], ["La", 0.9531, 0.0435, 0.8184], ["O", 0.6389, 0.1161, 0.4347], ["O", 0.6698, 0.7258, 0.5907], ["Si", 0.4459, 0.4227, 0.754], ["O", 0.0538, 0.2186, 0.8117], ["O", 0.6552, 0.3235, 0.9136], ["O", 0.1531, 0.3419, 0.728], ["Si", 0.9325, 0.6209, 0.6211], ["N", 0.4442, 0.2874, 0.7293], ["N", 0.4579, 0.5066, 0.7108], ["Si", 0.3866, 0.369, 0.9322], ["N", 0.2262, 0.375, 0.573], ["O", 0.7708, 0.9688, 0.948], ["O", 0.9927, 0.214, 0.519], ["Si", 0.2179, 0.2975, 0.614], ["Si", 0.1616, 0.5303, 0.938], ["O", 0.0329, 0.9454, 0.5783], ["Si", 0.9012, 0.7406, 0.9109], ["O", 0.5514, 0.7578, 0.7211], ["Si", 0.4168, 0.6079, 0.5512], ["O", 0.2219, 0.3378, 0.8486], ["O", 0.8532, 0.8966, 0.7104], ["Si", 0.0857, 0.9277, 0.5316], ["O", 0.4971, 0.0139, 0.7269], ["O", 0.7999, 0.7071, 0.9445], ["O", 0.0599, 0.1641, 0.9694], ["N", 0.1704, 0.6215, 0.9781], ["O", 0.5809, 0.7461, 0.9218], ["O", 0.4153, 0.3581, 0.5168], ["O", 0.1489, 0.5688, 0.7264], ["O", 0.5318, 0.4543, 0.7922], ["N", 0.4575, 0.4597, 0.8994], ["Si", 0.8705, 0.499, 0.5381], ["N", 0.7402, 0.0269, 0.5056], ["Si", 0.5337, 0.8962, 0.7002], ["O", 0.8333, 0.1819, 0.9299], ["Si", 0.2742, 0.0766, 0.5669], ["O", 0.819, 0.1222, 0.6895], ["O", 0.8321, 0.3616, 0.5461], ["O", 0.0986, 0.2962, 0.6452], ["O", 0.7573, 0.5761, 0.525], ["O", 0.2636, 0.4299, 0.9503], ["O", 0.1633, 0.1378, 0.7], ["O", 0.3976, 0.7531, 0.8777], ["Si", 0.4793, 0.2455, 0.5374], ["O", 0.1902, 0.786, 0.6292], ["O", 0.6637, 0.527, 0.9415], ["La", 0.5901, 0.1482, 0.8527], ["O", 0.3576, 0.247, 0.9063], ["O", 0.4935, 0.9367, 0.8864], ["O", 0.101, 0.4543, 0.7951], ["Si", 0.6662, 0.6694, 0.9501], ["O", 0.5324, 0.372, 0.648], ["O", 0.1389, 0.965, 0.8291], ["N", 0.8182, 0.8974, 0.5593], ["O", 0.9544, 0.76, 0.6139], ["O", 0.8175, 0.3527, 0.978], ["O", 0.0266, 0.4694, 0.936], ["Si", 0.2229, 0.6859, 0.5041], ["Si", 0.7945, 0.9858, 0.678], ["N", 0.0461, 0.7621, 0.7036], ["N", 0.7475, 0.7831, 0.4862], ["Si", 0.1225, 0.1786, 0.5009], ["O", 0.3145, 0.462, 0.7741], ["N", 0.4056, 0.8478, 0.9652], ["N", 0.2069, 0.3043, 0.4916], ["N", 0.6626, 0.5258, 0.8577], ["Si", 0.6812, 0.617, 0.6207], ["Si", 0.093, 0.0858, 0.9302], ["O", 0.8506, 0.8241, 0.8756], ["N", 0.3753, 0.7266, 0.5776], ["N", 0.163, 0.5646, 0.8872], ["Si", 0.2564, 0.2146, 0.8728], ["O", 0.6863, 0.5601, 0.719], ["Si", 0.8313, 0.8955, 0.5059], ["Si", 0.5165, 0.1515, 0.7448], ["Si", 0.085, 0.3445, 0.8274], ["O", 0.2609, 0.0466, 0.7661], ["O", 0.2196, 0.9224, 0.6962], ["O", 0.3677, 0.9065, 0.816], ["O", 0.6739, 0.4859, 0.6007], ["O", 0.5349, 0.6476, 0.5229], ["O", 0.8604, 0.9653, 0.6345], ["O", 0.8077, 0.6111, 0.6443], ["La", 0.3357, 0.5497, 0.8498], ["O", 0.6583, 0.937, 0.6761], ["O", 0.9776, 0.0222, 0.9089], ["O", 0.1371, 0.1743, 0.8943], ["Si", 0.6646, 0.6609, 0.5029], ["Si", 0.1743, 0.0253, 0.7283], ["O", 0.7751, 0.0542, 0.868], ["O", 0.3939, 0.1351, 0.5483], ["O", 0.5772, 0.1981, 0.5057], ["Si", 0.5622, 0.6187, 0.7027], ["Si", 0.9024, 0.3164, 0.5049], ["O", 0.5056, 0.1374, 0.7932], ["O", 0.1986, 0.997, 0.9415], ["O", 0.3033, 0.9434, 0.5845], ["Si", 0.465, 0.8504, 0.8453], ["O", 0.512, 0.9842, 0.4763], ["O", 0.6458, 0.1893, 0.7306], ["Si", 0.4319, 0.3673, 0.6824], ["N", 0.9767, 0.9224, 0.4927], ["Si", 0.7865, 0.1997, 0.7309], ["O", 0.6501, 0.1757, 0.9781], ["Si", 0.1803, 0.456, 0.7544], ["Si", 0.1786, 0.2737, 0.6857], ["Si", 0.9635, 0.8558, 0.7374], ["O", 0.0481, 0.973, 0.7447], ["O", 0.0103, 0.776, 0.9389], ["O", 0.8155, 0.2753, 0.4697], ["N", 0.1128, 0.1312, 0.4516], ["O", 0.314, 0.1174, 0.843], ["Si", 0.6084, 0.4615, 0.8999], ["O", 0.4561, 0.5043, 0.5828], ["Si", 0.916, 0.8879, 0.5981], ["Si", 0.2544, 0.8054, 0.5818], ["O", 0.0288, 0.574, 0.6547], ["La", 0.5234, 0.8622, 0.604], ["O", 0.5756, 0.6367, 0.654], ["O", 0.553, 0.2916, 0.5762], ["O", 0.6217, 0.6693, 0.9964], ["La", 0.7666, 0.7118, 0.8254], ["N", 0.1716, 0.056, 0.5289], ["O", 0.4587, 0.3401, 0.9722], ["O", 0.9161, 0.5566, 0.7273], ["Si", 0.153, 0.8194, 0.6737], ["O", 0.6368, 0.6163, 0.4537], ["O", 0.99, 0.4026, 0.8588], ["N", 0.3039, 0.3213, 0.6609], ["O", 0.8444, 0.1385, 0.7695], ["Si", 0.2753, 0.3996, 0.5268], ["O", 0.9206, 0.6173, 0.8827], ["O", 0.5798, 0.8002, 0.8242], ["Si", 0.5518, 0.4128, 0.6011], ["Si", 0.728, 0.0135, 0.5562], ["O", 0.441, 0.8748, 0.6647], ["O", 0.7677, 0.4957, 0.7866], ["Si", 0.7351, 0.2644, 0.9495], ["O", 0.6277, 0.0453, 0.5857], ["O", 0.9163, 0.8082, 0.7801], ["Si", 0.6159, 0.0802, 0.4827], ["Si", 0.6631, 0.4378, 0.8165], ["O", 0.131, 0.6441, 0.4645], ["O", 0.2351, 0.1536, 0.6056], ["Si", 0.2639, 0.0076, 0.8144], ["Si", 0.4609, 0.8249, 0.9184], ["O", 0.3078, 0.7694, 0.4756], ["Si", 0.0284, 0.6083, 0.7028], ["O", 0.8113, 0.3451, 0.7252]]}, "definitions": "The barrier for holes is the channel's valence edge less the insulator's, and that for electrons is the insulator's conduction edge less the channel's. By our own rule, the glass's valence edge passes over one filled level for every 20 anions, which in oxides usually puts it 0.2 to 0.7 eV under the highest, and with nitrogen can put it further. Its conduction edge passes over up to as many empty levels that are spread over fewer than ten atoms.", "run_times": ["r²SCAN and HSE06 on the channel's crystal in our DFT code (8 atoms): 46 s on 16 vCPUs (Intel Xeon).", "melt, quench and vibrations of the glass with PET-MAD, 6 runs (111 atoms): 949 to 2,438 s each on 4 vCPUs (AMD EPYC, Intel Xeon).", "r²SCAN relaxation of the glass in our DFT code, 6 runs (111 atoms): 104 to 341 s each on 16 vCPUs (AMD EPYC, Intel Xeon).", "levels of the glass in our DFT code, once with HSE06 and twice with dielectric-dependent PBE0, 6 runs (111 atoms): 205 to 1,278 s each on 16 vCPUs (AMD EPYC, Intel Xeon).", "melt and quench of the insulator on the channel with PET-MAD, 10 runs (246 atoms): 539 to 1,378 s each on 16 vCPUs (AMD EPYC, Intel Xeon).", "r²SCAN relaxation of the stack in our DFT code, 10 runs (246 atoms): 223 to 538 s each on 16 vCPUs (AMD EPYC, Intel Xeon)."]}